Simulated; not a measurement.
{"title": "H₂O breaking the Ge–Ge chain bond of (*Ge)(*GeH)Ge(OH)₂, with a second H₂O as the proton's relay, on Ge(110), with one H on each top Ge atom (after 1 H₂O)", "sort": "cleavage of a chain bond", "process": "chemical etching, by neutral molecules or atoms in a vacuum, with no ions, light or solvent", "equation": "(*Ge)(*GeH)Ge(OH)₂ + H₂O(g) + H₂O(g) → (*Ge)Ge(OH)₃ + *GeH₂ + H₂O(g)", "notation": "A star marks an atom that is bound to the rest of the solid, a dot a dangling bond, and (g) one molecule or atom in the gas.", "surface": "Ge(110), with one H on each top Ge atom. On the reacting Ge atom, OH took the place of H. The surface had already been through (*Ge)(*GeH)₂Ge(OH) + H₂O(g) → (*Ge)(*GeH)Ge(OH)₂ + *GeH₂. Each earlier step gave the lowest such product that a search found, whatever its barrier.", "molecules": ["H₂O, water"], "series": [{"series": "A molecule breaks one of a surface atom's bonds (the etchant: H₂O; the surface: Ge(110), with one H on each top Ge atom; the site: 1; the bond: to *GeH (a chain bond); the atom's end groups: (OH)₂; the atom's bonds to the solid: 2; the earlier steps: 1 × H₂O)", "what_changes": "the proton's relay", "here": "H₂O"}, {"series": "A molecule breaks one of a surface atom's bonds (the etchant: H₂O; the proton's relay: H₂O; the surface: Ge(110), with one H on each top Ge atom; the site: 1; the atom's end groups: (OH)₂; the atom's bonds to the solid: 2; the earlier steps: 1 × H₂O; the kind of bond: one to the solid)", "what_changes": "the bond", "here": "to *GeH (a chain bond)"}, {"series": "A molecule breaks one of a surface atom's bonds (the etchant: H₂O; the proton's relay: H₂O; the atom's end groups: (OH)₂; the atom's bonds to the solid: 2; the earlier steps: 1 × H₂O; the kind of bond: one to the solid)", "what_changes": "the surface and its site, and where an atom has unlike bonds the one that breaks", "here": "Ge(110), with one H on each top Ge atom; site 1; (*Ge)(*GeH)Ge(OH)₂; bond to *GeH (a chain bond)"}, {"series": "A molecule breaks one of a surface atom's bonds (the etchant: H₂O; the proton's relay: H₂O; the surface: Ge(110), with one H on each top Ge atom; the site: 1; the atom's end groups at first: (OH); the kind of bond: one to the solid; the earlier steps' gas: H₂O)", "what_changes": "the number of earlier steps on that atom, and where an atom has unlike bonds the one that breaks", "here": "1, (*Ge)(*GeH)Ge(OH)₂, bond to *GeH (a chain bond)"}], "method": {"slab": "The slab was cut from the bulk crystal, with 5 atomic layers and an H-capped back. The lowest layer and its H are held. For this record DFT relaxed all but the 24 held atoms of the slab's 88 (Ge₆₀H₂₆O₂), in a periodic cell of 12.00 by 11.31 Å at 90° (1.36 nm²) that is 27.5 Å high. The cell's sides and the held atoms' places were set beforehand, with our DFT code, another plane-wave PAW code.", "dft": "Plane-wave PAW DFT in VASP 6.6.1, with a cutoff of 500 eV, a 2×2 mesh of k-points shifted from Γ by 0.5 and 0.5 of a step, Gaussian smearing of 0.01 eV and a dipole correction. Each gas is one molecule in a box, at the same cutoff. The PAW datasets are VASP's Ge_GW, Ge_d, H_GW and O_GW_new, whose projectors are applied in real space on slabs. Of an element's two, the one with the d shell as valence is for its atoms in the bonds that the search named, those that leave, those bound to N, O or F before the step, and a gas's. Structures were converged on r²SCAN+rVV10's own forces, to 0.045 eV/Å unless a doubt says otherwise, by our optimiser, in which a learned potential only chooses the next point. Each energy is then a single point from a fresh start, with its total moment held at a whole number. Where a closed shell on a slab had orbitals that polarise easily, or a narrow gap, a start with opposed moments was tried too, and a triplet if that won, if the gap was narrow or, in r²SCAN+rVV10, if one atom had filled and empty levels close together. A molecule with a small gap was tried at other total moments. Other methods began from r²SCAN+rVV10's moments, and on a slab kept an open shell's total. The lowest state is given, and that search can miss a lower one. The values in HSE06-D3(BJ), rev-vdW-DF2 and RPBE are such single points on r²SCAN+rVV10's structures, and not those methods' own minima or saddles. RPBE has no dispersion term, so can put a state that dispersion binds, as it does a large adsorbed molecule, far too high. Short launches in RPBE start each run, seed its spins, and print the charges of r²SCAN+rVV10's orbitals, which they then hold still. Their energies and forces, of which VASP can warn, aren't used. HSE06's exact exchange is on VASP's coarser grid (PRECFOCK = Fast), which by an estimate puts about 1% of such cases off by 0.02 to 0.05 eV, or over 10% of a small value.", "search": "Paths were searched with the potential PET-MAD (PET-MAD-S 1.6, learned from r²SCAN without spin), with D3(BJ) added. From 1 choice of reacting atoms it relaxed 179 poses with the bonds half made, tried to climb from 29 of them to saddles, and drove the bonds from 16 other starts, and found 4 paths, repeats included. 5 of the lowest paths were then tried in DFT. The record gives one that runs downhill from the gas if there is one, and otherwise the lowest, preferring those without side reactions. Each saddle has a negative curvature in DFT, and was followed down on both sides. A lower path, or another reaction altogether, may exist. Any barrier between the gas and the path's start wasn't searched for in DFT. Beside those counts, a second search from 40 new starts, with another learned potential, offered DFT two further paths. The path that is given came from it. The lowest product was also sought by a second search, from new starts. Adsorbed forms were then sought again, by 234 relaxations on PET-MAD, this time also keeping those in which a proton passes to a base. DFT relaxed none of the new forms.", "clusters": "A value “on a cluster” is the slab's in HSE06-D3(BJ), plus the named method's less HSE06-D3(BJ)'s on H16Ge5O4, which is cut from each structure around the reacting atoms, with H on its 8 cut bonds. A gas is its own cluster. Those runs are PySCF's, all-electron and scalar-relativistic (X2C), with density fitting and no counterpoise correction. The functionals are in x2c-TZVPPall with added diffuse functions, and the VV10 and rVV10 terms are evaluated on densities that were converged without them. Whatever the cluster leaves out, such as most of a molecule's binding by dispersion, stays the hybrid's. As a test of the cut, the change from r²SCAN+rVV10 to HSE06-D3(BJ) in the reaction energy differs by 0.02 eV between cluster and slab, or 3% of that value. In six steps of deposition, ωB97M-V's values on a cluster lay a mean 0.07 eV (6%) from its values on the whole slab in our DFT code, mostly binding more, and 0.19 eV (25%) for one adsorption.", "zero_point_terms": "They are harmonic, from the vibrations of 17 atoms at and around the reacting bonds, with all the others held. DFT's are from central differences of 0.03 Å, which soften the turning of an X–H, so that a free H₂'s or HF's reads up to about 200i cm⁻¹. "}, "known_errors": ["Where 17 saddles from the same search were set against experiments, mostly for small molecules on silicon and metals, r²SCAN+rVV10's energy from the gas was off by 0.38 eV on average (70% of their mean size), and too low in 16. Against seven measured activation energies of eliminations from silanes, halodisilanes and germanes in the gas, r²SCAN+rVV10 with zero-point terms was off by 0.18 eV on average (8%), and missed our mark on the changes between like reactions (0.28 eV off, or about 100% of their mean size). On those molecules ωB97M-V (7%) and CCSD(T) (5%) met our marks. The highest step of one atom's removal didn't predict the measured activation energies of eight whole etches of Si and SiO₂, and missed our mark. Three of those, all by halogens or their atoms, had a stage for which no path to a stable product was found, and the other five were off by 0.8 eV on average (about 80%). These checks, and any counts of repeated searches, are from calculations in our DFT code, another code. The quickest 26 of 28 steps that were searched afresh in both codes had the same sort of outcome, though in one a search found only a part of the path. Their r²SCAN+rVV10 barriers and other energies differed by a mean 0.018 eV (under 2%), and by at most 0.05 eV but for two reaction energies (0.13 and 0.28 eV), whose searches probably found different products. The other 2 weren't compared.", "In a random 44 steps with a whole barrier, a harder search from another seed moved that by a mean 0.04 eV (3%), and lowered no highest saddle by over 0.05 eV, but in two it found only a barrier 0.3 or 0.5 eV (5 or 48%) higher. Of eight with a partial or stray path, it lowered one by 1.05 eV (75% of those barriers' mean). Of 11 with no barrier, it gave a saddle in one. ", "Energies are electronic ones, extrapolated to no smearing, with no zero-point, thermal or entropy terms and no spin–orbit coupling. They hold for this slab and coverage, and the slab's size wasn't varied for this case.", "A lower adsorbed form may still lie nearby. ", "A surface that earlier steps prepared may not be in its lowest form. ", "An earlier step can leave the site far uphill, by up to 4 eV on diamond and SiC and about 1 eV on H-ended (110) faces of Si and Ge. The next step can relieve that strain, which may then be half or more of its reaction energy."], "doubts": ["Some of these results are doubtful; see the notes after them."], "reacting_bonds": {"mechanism_searched": "The reacting Ge atom gains OH, and the Ge atom from which it parts gains H. The proton goes by way of a second H₂O, which takes it and gives up one of its own.", "site_and_mechanism": "by a relay", "bonds_to_form": ["Ge49–O89", "O92–H90", "Ge55–H93"], "bonds_to_break": ["O89–H90", "O92–H93", "Ge49–Ge55"]}, "outcome": "One saddle was found on the path.", "values": [{"quantity": "barrier, for a later part of the step", "definition": "The energy of the saddle less that of the adsorbed complex. The path itself starts 1.83 eV above the latter, and no barrier between those two was calculated.", "eV": {"r²SCAN+rVV10": 1.84, "HSE06-D3(BJ)": 2.01, "rev-vdW-DF2": 1.74, "RPBE": 2.14, "ωB97M-V on a cluster": 2.1}, "agreement": "The slab's 3 methods with dispersion span 0.27 eV, or 15% of r²SCAN+rVV10's value.", "zero_point_term_to_add_eV": {"r²SCAN+rVV10": -0.12}}, {"quantity": "saddle's energy from the gas, for a later part of the step", "definition": "The energy of the saddle less that of the reactants apart. It's negative where the saddle lies below the gas's level.", "eV": {"r²SCAN+rVV10": 0.82, "HSE06-D3(BJ)": 1.1, "rev-vdW-DF2": 0.79, "RPBE": 1.77, "ωB97M-V on a cluster": 1.17}, "agreement": "The slab's 3 methods with dispersion agree on the sign, and span 0.31 eV, or 38% of r²SCAN+rVV10's value. RPBE, without dispersion, has the same sign as r²SCAN+rVV10.", "zero_point_term_to_add_eV": {"r²SCAN+rVV10": 0.07}}, {"quantity": "reverse barrier, for a part of the step", "definition": "The energy of the saddle less that of the path's end.", "eV": {"r²SCAN+rVV10": 0.68, "HSE06-D3(BJ)": 0.77, "rev-vdW-DF2": 0.52, "RPBE": 0.69, "ωB97M-V on a cluster": 0.98}, "agreement": "The slab's 3 methods with dispersion span 0.25 eV, or 37% of r²SCAN+rVV10's value.", "zero_point_term_to_add_eV": {"r²SCAN+rVV10": 0.0}}, {"quantity": "adsorption energy", "definition": "The energy of the adsorbed complex less that of the reactants apart. It's negative where the gas binds, before it reacts. Only places near the reacting sites were searched.", "eV": {"r²SCAN+rVV10": -1.02, "HSE06-D3(BJ)": -0.91, "rev-vdW-DF2": -0.96, "RPBE": -0.38, "ωB97M-V on a cluster": -0.93}, "agreement": "The slab's 3 methods with dispersion agree on the sign, and span 0.11 eV, or 11% of r²SCAN+rVV10's value. RPBE, without dispersion, has the same sign as r²SCAN+rVV10.", "zero_point_term_to_add_eV": {"r²SCAN+rVV10": 0.2}}, {"quantity": "reaction energy", "definition": "The energy of the products apart less that of the reactants apart. It's negative where the step releases energy. The surface after was relaxed from this path's end, and may not be in its lowest form.", "eV": {"r²SCAN+rVV10": 0.5, "HSE06-D3(BJ)": 0.65, "rev-vdW-DF2": 0.58, "RPBE": 1.13, "ωB97M-V on a cluster": 0.52}, "agreement": "The slab's 3 methods with dispersion agree on the sign, and span 0.15 eV, or 30% of r²SCAN+rVV10's value. RPBE, without dispersion, has the same sign as r²SCAN+rVV10.", "zero_point_term_to_add_eV": {"r²SCAN+rVV10": 0.0}}, {"quantity": "reaction energy to the lowest product found", "definition": "The same equation's energy, to the lowest product of a separate search over sites and conformers, which a learned potential proposed and DFT relaxed. No path to that product was calculated. This case's series take this value. Its route or site: by a relay. In it Ge49 is bonded to O84, O89, O86 and Ge45; Ge55 is bonded to H93, H78, Ge38 and Ge53; O89 is bonded to H91 and Ge49; H93 is bonded to Ge55.", "eV": {"r²SCAN+rVV10": 0.44, "HSE06-D3(BJ)": 0.58, "rev-vdW-DF2": 0.53, "RPBE": 1.11}, "agreement": "The slab's 3 methods with dispersion agree on the sign, and span 0.14 eV, or 32% of r²SCAN+rVV10's value. RPBE, without dispersion, has the same sign as r²SCAN+rVV10."}, {"quantity": "reaction energy before anything leaves", "definition": "The energy of the path's end less that of the reactants apart.", "eV": {"r²SCAN+rVV10": 0.14, "HSE06-D3(BJ)": 0.33, "rev-vdW-DF2": 0.27, "RPBE": 1.07, "ωB97M-V on a cluster": 0.19}, "agreement": "The slab's 3 methods with dispersion agree on the sign, and span 0.19 eV, or 136% of r²SCAN+rVV10's value. RPBE, without dispersion, has the same sign as r²SCAN+rVV10.", "zero_point_term_to_add_eV": {"r²SCAN+rVV10": 0.07}}, {"quantity": "desorption energy of what leaves", "definition": "The energy of the products apart less that of the path's end. It includes the surface's relaxation afterwards, and no barrier to it was searched for.", "eV": {"r²SCAN+rVV10": 0.36, "HSE06-D3(BJ)": 0.33, "rev-vdW-DF2": 0.31, "RPBE": 0.06, "ωB97M-V on a cluster": 0.33}, "agreement": "The slab's 3 methods with dispersion agree on the sign, and span 0.05 eV, or 14% of r²SCAN+rVV10's value. RPBE, without dispersion, has the same sign as r²SCAN+rVV10.", "zero_point_term_to_add_eV": {"r²SCAN+rVV10": -0.07}}], "notes": ["No rate is given, since the barrier or the vibrations that were calculated don't support one."], "states": {"about": "All of these are r²SCAN+rVV10's, unless a key names another method. An atom's number is its place in the cell, and a bonded neighbour is any atom within about 1.3 times the sum of the covalent radii, which at a saddle can be a mere contact. Energies count from the surface before the step, with any arriving gas far away. An imaginary wavenumber is from DFT's curvature along a direction that the optimiser's model gave, so its size is roughly a lower limit. Stiff vibrations are the harmonic ones above 1300 cm⁻¹, of the atoms around the reacting bonds alone. A slab's gap and edges are those of the whole thin slab at its k-points, surface states and underside included, so they aren't the material's own. Those points omit Γ, so they can overstate even the slab's gap, and serve only to compare states. Where a molecule has no bound empty level, its LUMO is a state of its box. The dipole is the whole cell's, and is positive where its positive end is on top. Bader's charges are left out where their basins were doubtful, and on a slab with covalent bonds between like atoms, where their signs can mislead. Hirshfeld's are on another scale, and are usually several times smaller. ", "in_order": [{"state": "the surface before the step", "is": "a minimum", "lengths_Å": {"Ge49–Ge55": 2.46}, "stiff_vibrations_per_cm": [2011, 2045, 3745, 3754], "bonded_neighbours_Å": {"Ge49": "O86 1.80, O84 1.81, Ge55 2.46, Ge45 2.50", "Ge55": "H78 1.54, Ge53 2.44, Ge38 2.45, Ge49 2.46"}, "hirshfeld_charges_e": {"Ge49": 0.3, "Ge55": 0.06}, "gap_eV": {"r²SCAN+rVV10": 2.02, "HSE06-D3(BJ)": 2.38}, "band_edges_from_the_vacuum_eV": {"r²SCAN+rVV10": {"highest_filled": -5.01, "lowest_empty": -2.98}, "HSE06-D3(BJ)": {"highest_filled": -5.19, "lowest_empty": -2.8}}, "dipole_e_Å": -0.05}, {"state": "the first arriving gas", "is": "a molecule of H₂O", "lengths_Å": {"O89–H90": 0.96}, "stiff_vibrations_per_cm": [1629, 3778, 3882], "bonded_neighbours_Å": {"O89": "H90 0.96, H91 0.96", "H90": "O89 0.96"}, "hirshfeld_charges_e": {"O89": -0.31, "H90": 0.15}, "homo_lumo_gap_eV": {"r²SCAN+rVV10": 7.19, "HSE06-D3(BJ)": 7.95}}, {"state": "the second arriving gas", "is": "a molecule of H₂O", "lengths_Å": {"O92–H93": 0.96}, "stiff_vibrations_per_cm": [1629, 3778, 3882], "bonded_neighbours_Å": {"O92": "H93 0.96, H94 0.96", "H93": "O92 0.96"}, "hirshfeld_charges_e": {"O92": -0.31, "H93": 0.15}, "homo_lumo_gap_eV": {"r²SCAN+rVV10": 7.19, "HSE06-D3(BJ)": 7.95}}, {"state": "the adsorbed complex", "is": "a minimum off the path, the lowest that was found with the gas whole, which may lie at another site", "energy_eV": -1.02, "lengths_Å": {"O92–H90": 1.74, "O89–H90": 0.99, "O92–H93": 0.98, "H93–O86": 1.78, "O89–H85": 1.8}, "bonded_neighbours_Å": {"H85": "O84 0.98", "O86": "H88 0.97, Ge49 1.84", "O89": "H91 0.96, H90 0.99", "H90": "O89 0.99", "O92": "H94 0.96, H93 0.98", "H93": "O92 0.98"}, "hirshfeld_charges_e": {"H85": 0.1, "O86": -0.27, "O89": -0.26, "H90": 0.11, "O92": -0.26, "H93": 0.11}, "gap_eV": {"r²SCAN+rVV10": 2.06, "HSE06-D3(BJ)": 2.41}, "dipole_e_Å": 0.08}, {"state": "the path's start", "is": "a minimum", "energy_eV": 0.81, "lengths_Å": {"Ge49–O89": 1.86, "O92–H90": 1.06, "Ge55–H93": 2.16, "O89–H90": 1.48, "O92–H93": 1.05, "Ge49–Ge55": 3.82}}, {"state": "the saddle", "is": "a saddle", "energy_eV": 0.82, "lengths_Å": {"Ge49–O89": 1.84, "O92–H90": 1.01, "Ge55–H93": 1.93, "O89–H90": 1.63, "O92–H93": 1.15, "Ge49–Ge55": 3.87}, "angles_deg": {"H90–O89–Ge49": 106, "Ge55–Ge49–O89": 59, "O89–H90–O92": 149, "H93–O92–H90": 93, "O92–H93–Ge55": 160, "Ge49–Ge55–H93": 57}, "imaginary_wavenumber_per_cm": 328, "bonded_neighbours_Å": {"Ge49": "O84 1.80, O86 1.84, O89 1.84, Ge45 2.66", "Ge55": "H78 1.56, H93 1.93, Ge38 2.44, Ge53 2.48", "O89": "H91 0.97, Ge49 1.84", "H90": "O92 1.01", "O92": "H94 1.00, H90 1.01, H93 1.15", "H93": "O92 1.15, Ge55 1.93"}, "hirshfeld_charges_e": {"Ge49": 0.43, "Ge55": -0.03, "O89": -0.27, "H90": 0.13, "O92": -0.15, "H93": 0.06}, "gap_eV": {"r²SCAN+rVV10": 1.31, "HSE06-D3(BJ)": 1.7}, "dipole_e_Å": 0.12}, {"state": "the path's end", "is": "a minimum", "energy_eV": 0.14, "lengths_Å": {"Ge49–O89": 1.8, "O92–H90": 0.97, "Ge55–H93": 1.52, "O89–H90": 2.18, "O92–H93": 2.89, "Ge49–Ge55": 3.77}, "bonded_neighbours_Å": {"Ge49": "O89 1.80, O86 1.80, O84 1.81, Ge45 2.61", "Ge55": "H93 1.52, H78 1.53, Ge38 2.41, Ge53 2.43", "O89": "H91 0.97, Ge49 1.80", "H90": "O92 0.97", "O92": "H90 0.97, H94 0.97", "H93": "Ge55 1.52"}, "hirshfeld_charges_e": {"Ge49": 0.44, "Ge55": 0.11, "O89": -0.28, "H90": 0.12, "O92": -0.32, "H93": -0.07}, "gap_eV": {"r²SCAN+rVV10": 1.52, "HSE06-D3(BJ)": 1.91}, "dipole_e_Å": -0.33}, {"state": "the surface after the step", "is": "a minimum", "lengths_Å": {"Ge49–O89": 1.79, "Ge55–H93": 1.52, "Ge49–Ge55": 3.83}, "stiff_vibrations_per_cm": [2016, 2090, 2166, 3716, 3747, 3754], "bonded_neighbours_Å": {"Ge49": "O86 1.79, O89 1.79, O84 1.81, Ge45 2.60", "Ge55": "H93 1.52, H78 1.53, Ge38 2.42, Ge53 2.43", "O89": "H91 0.97, Ge49 1.79", "H93": "Ge55 1.52"}, "hirshfeld_charges_e": {"Ge49": 0.44, "Ge55": 0.12, "O89": -0.3, "H93": -0.06}, "gap_eV": {"r²SCAN+rVV10": 1.56, "HSE06-D3(BJ)": 1.94}, "band_edges_from_the_vacuum_eV": {"r²SCAN+rVV10": {"highest_filled": -5.02, "lowest_empty": -3.47}, "HSE06-D3(BJ)": {"highest_filled": -5.21, "lowest_empty": -3.27}}, "dipole_e_Å": -0.07}, {"state": "the leaving gas", "is": "a molecule of H₂O", "lengths_Å": {"O92–H90": 0.96}, "stiff_vibrations_per_cm": [1631, 3776, 3880], "bonded_neighbours_Å": {"H90": "O92 0.96", "O92": "H94 0.96, H90 0.96"}, "hirshfeld_charges_e": {"H90": 0.15, "O92": -0.31}, "homo_lumo_gap_eV": {"r²SCAN+rVV10": 7.2, "HSE06-D3(BJ)": 7.96}}]}, "structures": {"about": "Positions in Å of the reacting groups and the atoms that hold them, with the vacuum along +z. The minima and saddles are r²SCAN+rVV10's. The slab is periodic in its plane, so two bonded atoms may be printed a cell apart.", "the path's start": "Ge38 4.00 4.23 13.28; Ge45 5.96 -0.21 13.41; Ge49 5.88 -0.03 16.12; Ge53 2.08 1.57 15.14; Ge55 3.92 3.20 15.49; H78 2.88 4.25 16.01; O84 6.19 -1.58 17.00; O86 7.19 0.90 17.03; O89 4.51 0.45 17.29; H90 4.97 1.69 17.94; H91 3.63 0.55 16.88; O92 5.56 2.56 18.07; H93 5.22 3.03 17.21; H94 6.43 2.13 17.79", "the saddle": "Ge38 4.01 4.24 13.28; Ge45 5.97 -0.19 13.43; Ge49 5.90 0.00 16.09; Ge53 2.05 1.56 15.14; Ge55 3.85 3.23 15.49; H78 2.82 4.28 16.02; O84 6.19 -1.57 16.93; O86 7.21 0.90 16.99; O89 4.53 0.46 17.22; H90 5.01 1.83 17.97; H91 3.65 0.53 16.81; O92 5.55 2.68 17.95; H93 5.10 3.04 16.96; H94 6.43 2.28 17.69", "the path's end": "Ge38 3.99 4.31 13.18; Ge45 5.97 -0.17 13.49; Ge49 5.90 0.08 16.08; Ge53 1.99 1.49 15.12; Ge55 3.80 3.10 15.26; H78 3.46 4.07 16.40; O84 6.14 -1.54 16.86; O86 7.26 0.93 16.88; O89 4.54 0.61 17.13; H90 5.05 2.44 18.21; H91 3.66 0.40 16.79; O92 5.74 3.11 18.30; H93 5.17 2.51 15.53; H94 6.50 2.63 17.95"}, "notes_on_the_results": {"doubts": ["The path's start lies 1.83 eV above the adsorbed complex. No path up to it was converged, so a higher saddle may lie there.", "At the path's start Ge49–Ge55 and O89–H90 parted already. No saddle was located for that, and one may lie higher."]}, "run_times": ["relaxations with the learned potential PET-MAD and D3(BJ), 2 runs (85 to 88 atoms): 67 to 360 s each on 8 vCPUs (AMD EPYC).", "search for the lowest product with the learned potential PET-MAD and D3(BJ), 3 runs (88 to 94 atoms): 299 to 575 s each on 16 vCPUs (AMD EPYC, Intel Xeon).", "search for the step's paths with the learned potential PET-MAD and D3(BJ) (94 atoms): 4,933 s on 16 vCPUs (AMD EPYC).", "starts for a second search with the learned potential PET-MAD and D3(BJ) (94 atoms): 393 s on 8 vCPUs (AMD EPYC).", "searches for saddles and their ends with a learned potential, and not DFT (94 atoms): 183 s on one shared H100.", "single points on a second search's paths with the learned potential PET-MAD and D3(BJ) (94 atoms): 126 s on 4 vCPUs (Intel Xeon).", "first guesses at the step's saddles with the learned potential PET-MAD and D3(BJ) (91 atoms): 473 s on 16 vCPUs (AMD EPYC).", "relaxations with a learned potential, and not DFT (91 atoms): 106 s on one shared H100.", "checks of the proposed structures with the learned potential PET-MAD and D3(BJ) (91 atoms): 21 s on 8 vCPUs (AMD EPYC).", "search for adsorbed complexes with the learned potential PET-MAD and D3(BJ), 2 runs (94 atoms): 790 to 933 s each on 16 vCPUs (AMD EPYC).", "single points of a molecule or a capped cluster in HSE06-D3(BJ), ωB97M-V, r²SCAN+rVV10, in a triple-zeta basis, in PySCF, 5 runs (19 to 25 atoms): 148 to 247 s each on 16 vCPUs (AMD EPYC, Intel Xeon).", "single points of a molecule or a capped cluster in HSE06-D3(BJ), ωB97M-V, r²SCAN+rVV10, in a triple-zeta basis, in PySCF, 2 runs (3 atoms): 10 to 12 s each on 8 vCPUs (AMD EPYC)."]}